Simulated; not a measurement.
{"step": "CHCHCCHCCH* → CHCCHCCHC* + H*", "face": "Rh(100)", "about": "Part of a network of reactions for the thermal atomic layer deposition of Rh on itself. The slab was cut from the crystal at rev-vdW-DF2's lattice (a = 3.811 Å), and is 7.6 Å thick, with its lowest 60% of atoms held. In rev-vdW-DF2 its surface energy is 14% above that of the lowest face that was tried, (111). In rev-vdW-DF2's tests of this slab with Cl, CO and an adatom, a finer k-mesh than the energies' moved an energy of adsorption by up to 0.01 eV (0.6%), a wider cell (where the site was the same) by 0.007 eV (0.4%), and more held layers by 0.02 eV (1.1%), where the percentages are of those energies' mean size.", "method": "Plane-wave PAW DFT in our DFT code. rev-vdW-DF2 made the structures and vibrations, from starts that learned potentials proposed, and r²SCAN+rVV10, optB88-vdW and RPBE are single points on those structures. optB88-vdW is close kin to rev-vdW-DF2, so their agreement shows little, and RPBE has no dispersion, so it binds large fragments too weakly. A star marks what is adsorbed. Each fragment is alone in its cell on a clean face, where a film that grows is crowded and rough. Energies are electronic, with no zero-point energy unless they say so. The slab is Rh80, with its lowest 48 atoms held, in a cell of 1.16 nm² by 25 Å, with a dipole correction. Its k-mesh is 2×2 shifted for structures and 3×3 for energies, which are extrapolated from a Gaussian smearing of 0.2 eV. Each energy had a search for lower electronic states. rev-vdW-DF2's also tested for a magnet, and the other methods have spin only where it found one. Wavenumbers are with the slab held still, so by the reduced mass the stretch of a bond to one of its atoms is too low, by up to about half where that atom is much the lighter. Reactants and products are each at their lowest found, and apart, from runs that aren't among those timed here. Atoms count as bonded within 1.22 times the sum of their covalent radii plus 0.1 Å, and hollows of different stacking aren't told apart.", "search": "The learned potential PET-MAD began 18 scans and 40 guesses with the bonds half made, and refined the lowest, which it also tried at 24 other places. Another learned potential climbed from 32 copies of the lowest tops. DFT tried 1 of the lowest paths, and a lower one may exist. Moves between sites and conformers are taken to be faster than the step. One calculator jumped between all these structures, which is the likely cause of any warning on its trajectory's energy.", "known_errors": ["Against 15 barriers of small molecules on Ru, Rh, Ir and NiAl, derived from measurements (three are those of functionals that match molecular beams, one of them RPBE), the mean absolute error was 0.41 eV (46% of the mean size) in rev-vdW-DF2, 0.50 (55%) in r²SCAN+rVV10, 0.35 (39%) in optB88-vdW and 0.16 (18%) in RPBE. On average rev-vdW-DF2 put the 7 from the gas 0.56 eV (77%) too low, the 5 splittings on the surface 0.29 eV (31%) too low and the 3 recombinations 0.28 eV (22%) too high. In rev-vdW-DF2, 29 differences between them of over 0.2 eV (0.87 on average) were 58% off, and 86% had the right sign. So rev-vdW-DF2 missed our pass mark (0.2 eV and 25%, with differences under 50% off and 85% right in sign). RPBE met it. Trends between faces are barely tested. No measured case had a halogen, a precursor or a large ligand, or was on Mo or a silicide.", "A random 162 steps were searched again on PET-MAD alone, about three times as hard and from another seed. In rev-vdW-DF2 its top was over 0.1 eV lower (about 14% of a typical barrier) in 24, and that much higher in 11. Only 10 of the lower ones were converged saddles that lead to the products, and those were at most 0.5 eV lower.", "As a test of the program alone, VASP made r²SCAN+rVV10 single points on the same structures for 1099 steps of smaller fragments without spin. Its barriers differed from our DFT code's by a mean 0.004 eV (0.6% of their mean size), and by at most 0.03."], "outcome": "The top is a saddle that was converged on DFT's forces, with a negative curvature along its mode. DFT relaxations from its two sides gave the structures before and after it. Those could stop at 0.05 eV/Å, so either may be a shelf and no true minimum.", "top_above_the_reactants_eV": {"rev-vdW-DF2": 0.67, "r²SCAN+rVV10": 0.64, "optB88-vdW": 0.76, "RPBE": 0.72, "range": "0.12 eV, 17% of their mean size (0.12 eV without RPBE)"}, "reaction_energy_eV": {"rev-vdW-DF2": 0.03, "r²SCAN+rVV10": -0.04, "optB88-vdW": 0.13, "RPBE": 0.08, "range": "0.17 eV, of values near zero (0.17 eV without RPBE)", "signs": "differ"}, "rates": {"about": "By transition-state theory, at kT/h over the highest in free energy of the top and the two sides, with no tunnelling, diffusion or count of equivalent paths. Where two fragments meet, a constant is per site, and is to be multiplied by both coverages. The adsorbate's atoms vibrate harmonically on a rigid slab, with imaginary modes and those under 50 cm⁻¹ raised to that, which understates the entropy of what is loosely bound.", "°C": [200, 300, 400], "forward": {"rev-vdW-DF2_zero_point_change_to_the_top_eV": -0.13, "rev-vdW-DF2_prefactor_over_the_top_at_300_°C_per_s": "9.7e+12", "log10_rate_constant_per_s": {"rev-vdW-DF2": [7.1, 8.2, 9.0], "r²SCAN+rVV10": [7.4, 8.5, 9.2], "optB88-vdW": [6.2, 7.5, 8.3], "RPBE": [6.6, 7.8, 8.6], "range": [1.2, 1.0, 0.9], "range_without_RPBE": [1.2, 1.0, 0.9]}}, "backward": {"rev-vdW-DF2_zero_point_change_to_the_top_eV": 0.01, "rev-vdW-DF2_prefactor_over_the_top_at_300_°C_per_s": "5.3e+12", "log10_rate_constant_per_s": {"rev-vdW-DF2": [5.8, 7.0, 7.9], "r²SCAN+rVV10": [5.4, 6.7, 7.6], "optB88-vdW": [6.0, 7.2, 8.0], "RPBE": [5.8, 7.1, 7.9], "range": [0.6, 0.5, 0.4], "range_without_RPBE": [0.6, 0.5, 0.4]}}}, "in_rev-vdW-DF2": {"apart": {"CHCHCCHCCH*": "C to 2 Rh (×4); C to 1 Rh (×2)", "CHCCHCCHC*": "C to 4 Rh; C to 1 Rh (×2); C to 2 Rh (×3)", "H*": "H to 2 Rh"}, "along_the_path": {"before": {"eV_against_the_top_on_the_structures_mesh": -0.64, "parting_C9–H10_Å": 1.1, "bonded": "C to 2 Rh (×4); C to 1 Rh (×2)"}, "top": {"eV_against_the_top_on_the_structures_mesh": 0.0, "parting_C9–H10_Å": 1.57, "bonded": "C to 2 Rh (×3); C to 1 Rh (×2); C to 3 Rh; H to 1 Rh"}, "after": {"eV_against_the_top_on_the_structures_mesh": -0.63, "parting_C9–H10_Å": 3.02, "bonded": "C to 2 Rh (×3); C to 1 Rh (×2); C to 4 Rh; H to 2 Rh"}}, "at_the_top": {"bonds_to_the_slab_Å": {"C1–Rh(s)": [2.09, 2.1], "C3–Rh(s)": [1.99, 2.1], "C4–Rh(s)": [2.25], "C6–Rh(s)": [2.05, 2.17], "C7–Rh(s)": [2.17], "C9–Rh(s)": [1.99, 2.01, 2.28], "H10–Rh(s)": [1.63]}, "own_bonds_Å": {"C1–C3": 1.42, "C3–C4": 1.43, "C4–C6": 1.46, "C6–C7": 1.44, "C7–C9": 1.45}, "bader_charge_e": -0.83, "bader_charges_e": {"C1": -0.21, "C3": -0.21, "C4": -0.04, "C6": -0.18, "C7": -0.05, "C9": -0.32}, "work_function_eV": {"clean": 5.37, "with_it": 4.78}, "d_band_centre_of_the_bonded_atoms_when_clean_eV": -1.69, "largest_move_of_a_slab_atom_Å": 0.23, "wavenumbers_cm-1": "771i 186 278 310 325 344 391 401 430 446 471 476 540 570 615 685 791 821 981 1024 1072 1111 1159 1241 1325 1385 1820 2962 2976 2995", "structure_Å": "C1 0.00 0.00 1.51; H2 -0.04 -0.51 2.49; C3 0.09 1.41 1.40; C4 -0.44 2.60 2.01; H5 -1.09 2.54 2.89; C6 0.01 3.91 1.55; C7 -0.53 5.15 2.02; H8 -1.19 5.24 2.90; C9 -0.22 6.28 1.18; H10 -1.12 7.43 1.75; Rh(s) 1.29 -0.81 0.09; Rh(s) -1.36 -0.72 0.09; Rh(s) 1.42 1.84 -0.02; Rh(s) -1.46 1.96 0.10; Rh(s) 1.35 4.46 0.09; Rh(s) -1.42 4.67 0.11; Rh(s) 1.25 7.17 0.14; Rh(s) -1.48 7.43 0.16"}}, "run_times": ["a search for a fragment's poses with the learned potential PET-MAD (90 atoms): 944 s on 16 vCPUs (Intel Xeon).", "a search for a step's saddles with the learned potential PET-MAD (90 atoms): 942 s on 16 vCPUs (Intel Xeon).", "rev-vdW-DF2 search for a saddle and its ends in our DFT code, with the learned potential PET-MAD choosing the steps (90 atoms): 705 s on 16 vCPUs (AMD EPYC).", "rev-vdW-DF2 relaxation of a slab in our DFT code (80 atoms): 67 s on 16 vCPUs (Intel Xeon).", "rev-vdW-DF2 single point on a slab in our DFT code, with a search for lower electronic states, 3 runs (80 to 90 atoms): 36 to 763 s each on 16 vCPUs (AMD EPYC, Intel Xeon).", "r²SCAN+rVV10 single point on a slab in our DFT code, with a search for lower electronic states, 2 runs (80 to 90 atoms): 157 to 208 s each on 16 vCPUs (AMD EPYC).", "optB88-vdW single point on a slab in our DFT code, with a search for lower electronic states, 2 runs (80 to 90 atoms): 67 to 129 s each on 16 vCPUs (AMD EPYC, Intel Xeon).", "RPBE single point on a slab in our DFT code, with a search for lower electronic states, 2 runs (80 to 90 atoms): 129 to 153 s each on 16 vCPUs (Intel Xeon).", "searches for saddles and their ends with a learned potential, and not DFT (90 atoms): 11 s on one shared H100.", "rev-vdW-DF2 force constants of an adsorbate by finite differences in our DFT code, 2 runs (90 atoms): 1,789 to 2,057 s each on 16 vCPUs (Intel Xeon)."]}